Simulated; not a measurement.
{"formula": "Pb2TeSe", "space_group": "R-3m", "property": "spin–orbit splittings at the band edges", "method": {"name": "r²SCAN with spin–orbit coupling", "program": "dft", "known_error": "In our tests on 11 semiconductors with no atom heavier than tellurium, r²SCAN's split-off energies were typically 5% under the measured ones (in Carrier and Wei, arXiv:cond-mat/0403409), while its gaps are usually too narrow, and its spin splittings have had only one test against measurement (Sakano et al., arXiv:1205.3005)."}, "notes": ["The bands, and so the gap, were made self-consistent with spin–orbit coupling, with no atom moved.", "The crystal has an inversion, which with time reversal keeps every level twofold, so no band's spins are split.", "Coordinates of k are in the reciprocal axes of the conventional cell.", "The remaining notes are on the crystal's structure and ground state.", "The ground state's two gaps alone don't show whether spin–orbit coupling has inverted the bands.", "Without spin–orbit coupling, the gap in r²SCAN+rVV10 of a compound of Pb, Bi or Po can be far wider than the real one, as it is in PbTe and Bi₂Te₃.", "With spin–orbit coupling a gap in r²SCAN+rVV10 is usually too narrow, unless the bands are inverted, so it needn't be nearer the real one than the gap without."], "caution": "Some of these results are doubtful; see the notes after them.", "structure": {"cell": {"a": 4.467, "c": 21.837}, "sites": [["Pb", "6c", 0, 0, 0.2445], ["Te", "3a", 0, 0, 0], ["Se", "3b", 0, 0, 0.5]], "relaxed_in": "r²SCAN+rVV10", "starting_structure": "a calculated one from the Materials Project"}, "values": {"r²SCAN_gap_without_the_coupling_eV": 0.83, "r²SCAN_gap_with_the_coupling_eV": 0.11, "valence_top_at": "Γ", "conduction_bottom_at": "zone-boundary point k = (0, 0.5, 1)", "valence_spin_splitting_meV": 0, "valence_spin_splitting_coefficient_α_eV_Å": 0, "conduction_spin_splitting_meV": 0, "conduction_spin_splitting_coefficient_α_eV_Å": 0}, "measured": ["Measured on PbSe0.5Te0.5 (alloy, Fm-3m): band gap 0.3 eV (300 K, optical gap)."], "ground_state": {"method": "r²SCAN+rVV10", "program": "dft", "energy_above_hull_meV_per_atom": 8, "magnetic_order": "none"}, "notes_on_the_results": {"notes": ["In so narrow a gap the coupling may have inverted the bands, which this calculation doesn't check.", "Without the coupling, the conduction edge at the zone-boundary point k = (0, 0.5, 1) has three levels within 880 meV. With it, the second pair of levels there lies 1.41 eV higher than the first, and the third 2.06 eV higher. The closest fit to one threefold level has a split-off energy of 1.57 eV. That doesn't count as a value, since levels so far apart may be unrelated, and fit by chance.", "Without the coupling, the valence edge isn't a threefold level that lies clear of the other bands, so it gets no split-off energy."]}, "run_times": {"this_property": ["r²SCAN single point, 2 runs (4 atoms): 9 s (338 k-points) and 12 s (108 k-points) on 4 vCPUs.", "r²SCAN single point with band energies, 2 runs (4 atoms, 196 k-points): 5 s (bands at 8 k-points) and 7 s (bands at 98 k-points) on 4 vCPUs (AMD EPYC 9R45).", "r²SCAN+SOC single point with band energies (4 atoms, 108 k-points, with a search for the band edges over many further k-points): 5 s on 16 vCPUs (AMD EPYC).", "Together these used 3.5 vCPU-minutes."]}}